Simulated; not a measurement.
{"formula": "ScMg2Zr", "space_group": "P4/mmm", "property": "optical response and colour of a metal", "method": {"name": "r²SCAN", "program": "dft", "known_error": "In our tests on 21 metals, its reflectance near 633 nm missed the measured one by 4 percentage points in the median, but by 19 to 28 in copper, TiN and AuAl₂, and in an earlier test by 38 in VN."}, "notes": ["The spectrum is that of independent particles, without local fields or spin–orbit coupling. The free electrons' damping isn't calculated, but taken as 0.1 eV. The transitions between bands are smeared by 0.1 eV, and their lifetimes, which would smooth peaks and dips, are left out.", "A reflectance is a flat surface's at normal incidence, and the colour is that of its mirror reflection in daylight. They and ε are means over polarisations. The film is free-standing and has that mean ε, and the sunlight is AM1.5G. The sphere is far smaller than the wavelength, and a value for a range is a mean over photon energy.", "These are the figures of the magnetic order that is given, and can change much with that order. The plasma energy and colour can be far off if the moments are false.", "The lowest plasmon is taken as the first energy at which ε₁ rises through zero with an ε₂ under 2, or under 5 if that zero is sharp. The strongest peak of energy loss can lie far higher. Over 8 eV ε₁ often grazes zero, so the plasmon can be many eV wide, and another zero could have counted. Its energy hasn't been tested against measurement."], "caution": "The crystal's structure or ground state is in some doubt; see the notes after the results.", "structure": {"cell": {"a": 3.483, "c": 7.422}, "sites": [["Sc", "1a", 0, 0, 0], ["Mg", "2h", 0.5, 0.5, 0.2505], ["Zr", "1b", 0, 0, 0.5]], "relaxed_in": "r²SCAN", "starting_structure": "a calculated one from the Alexandria database"}, "values": {"unscreened_plasma_energy_of_free_electrons_eV": 3.21, "polarisation_of_plasmon_and_onset": "none, as they are those of the mean ε", "lowest_plasmon_eV": 12.89, "interband_onset_eV": null, "reflectance_percent": {"450 nm": 63, "550 nm": 62, "633 nm": 60, "650 nm": 59}, "permittivity_at_633_nm": {"ε1": -2.7, "ε2": 26}, "interband_ε2": {"0.5 eV": 28, "0.75 eV": 33, "1 eV": 26, "1.25 eV": 25, "1.5 eV": 27, "2 eV": 26, "3 eV": 8.0, "5 eV": 4.7}, "plasmonic_quality_−ε1/ε2_at_633_nm": 0.1, "colour_CIELAB": {"L*": 83, "a*": -1, "b*": -1, "C*": 1}, "sunlight_absorbed_by_an_opaque_piece_percent": 41, "daylight_through_a_10_nm_film_percent": 20, "width_of_hyperbolic_range_eV": 0.0, "absorption_of_a_small_sphere_in_water_um2_per_um3": {"400 to 700 nm": 18, "700 to 1350 nm": 4.8}, "mean_interband_ε2_from_800_to_2500_nm": 28}, "ground_state": {"method": "r²SCAN", "program": "dft", "energy_above_hull_meV_per_atom": 84, "magnetic_order": "ferromagnetic", "kind_of_order_is_decided_in_this_method": false}, "notes_on_the_results": {"notes": ["The mean ε₁ first rises through zero at 0.55 eV, but with an ε₂ of 36 that is too damped to count as a plasmon. The lowest zero that is sharp, or has little loss, is the plasmon at 12.89 eV.", "Up to 8 eV, the mean ε₂ of the transitions between bands has local peaks of 34 at 0.7 eV and 8.8 at 6.1 eV. It is already over 1 at 0.3 eV, the lowest energy that is looked at, so no onset is given. A clear window, in which it stays under 1 just above the plasmon, is looked for only where the plasmon lies under 5 eV.", "At 633 nm, depending on the polarisation, it reflects 59% across c and 63% along c, a contrast of 4 points.", "Between 0.5 and 5 eV, a small sphere of it in water absorbs with its most prominent peak at 4.07 eV, where its cross-section for each volume is 88 μm² per μm³ and ε is −2.0 + 4.1i for the polarisation that absorbs most. The sphere's plasmon needs ε₁ near −3.5 and a small ε₂.", "From 4.22 eV to 4.52 eV, ε₁ is negative for one polarisation and positive for another, and that is the widest of several such stretches. But to count as hyperbolic it has to be larger in size than ε₂ in both, and no such range is 0.05 eV wide. Within that stretch it comes nearest at 4.35 eV, where ε is −0.79 + 3.6i across c and 0.90 + 3.8i along c.", "The remaining notes are on the crystal's structure and ground state.", "The crystal lies 84 meV per atom above another structure of this formula, one from Alexandria in space group P4mm.", "The magnetic order is undecided, since the lowest states are too close to rank with confidence. DFT often gives a metal weak moments that the real one lacks, so this one's may not be real."]}, "run_times": {"this_property": ["r²SCAN single point with independent-particle optics (4 atoms, 2,352 k-points, 1,176-point k-mesh for the optics, 59 bands, k·p interpolation between the k-points, spin-polarised): 2.3 min on 4 vCPUs (Intel Xeon)."]}}